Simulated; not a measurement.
{"formula": "SrCuS2", "space_group": "Cmcm", "property": "band gap", "method": {"name": "HSE06, without phonons or spin–orbit coupling", "program": "dft", "known_error": "In our tests HSE06 closed several narrow gaps, of up to 0.3 eV, and an optical one of 0.75 eV. A zero can also be false where the real crystal has a lower symmetry."}, "notes": ["The calculation keeps the crystal's symmetry, so it could miss a gap that needs orbitals or charges to order, or atoms to pair."], "values": {"band_gap_eV": 0.0}, "structure": {"cell": {"a": 4.149, "b": 19.404, "c": 4.582}, "sites": [["Sr", "4c", 0, 0.1647, 0.25], ["Cu", "4c", 0, 0.4341, 0.25], ["S", "4c", 0, 0.3191, 0.25], ["S", "4c", 0, 0.5485, 0.25]], "relaxed_in": "r²SCAN", "starting_structure": "a calculated one from the Open Quantum Materials Database"}, "ground_state": {"method": "r²SCAN", "program": "dft", "energy_above_hull_meV_per_atom": 66, "band_gap_eV": 0.0, "magnetic_order": "none"}, "run_times": {"this_property": ["HSE06 single point with band energies (8 atoms, 100 k-points, bands at 8 k-points): 18 s on 16 vCPUs (AMD EPYC).", "HSE06 single point (8 atoms, 100 k-points): 19 s on 16 vCPUs (AMD EPYC).", "Together these used 9.9 vCPU-minutes."]}}